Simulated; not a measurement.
{"formula": "Ag2NiVSe4", "space_group": "P-42m", "property": "electric field gradients and quadrupole couplings", "method": {"name": "r²SCAN+rVV10", "program": "our DFT code", "known_error": "In our tests on 74 crystals, none a known magnet or with a U, 83 quadrupole couplings lay typically 10% from the measured ones, but small ones can be far off, and in four salts with nearly degenerate d orbitals Fe's Mössbauer splittings were mostly 1.6 to 3 times too large."}, "notes": ["The gradients are for atoms at rest. Vzz is the tensor's principal value of largest size. A coupling is the size of eQVzz/h, for the isotope's tabulated quadrupole moment Q (Stone, IAEA, INDC(NDS)-0833, 2021).", "The gradient at Ni is less sure than the known error says. In our repeats of gradients over 0.3 × 10²¹ V/m² that passed our other checks, our DFT code's and VASP's sizes differed by over a quarter at 17 of 48 sites of Ni and 12 of 44 of Ir, against 4% of all others.", "The remaining notes are on the crystal's structure and ground state.", "r²SCAN's large moments can open a gap in a chalcogenide or pnictide of Fe, Co or Ni that is really a metal, as FeSe is, though a real gap may also be over twice as wide.", "r²SCAN+rVV10 can choose the wrong magnetic order, or give one to a crystal that really has none."], "caution": "Some of these results are doubtful; see the notes after them.", "values": {"sites": {"Ag": {"Vzz_1e21_V_per_m2": -5.14, "asymmetry": 0.8}, "Ni": {"Vzz_1e21_V_per_m2": -13.9, "asymmetry": 0.29, "isotope": "61Ni", "quadrupole_coupling_size_MHz": 54.3, "highest_NQR_line_MHz": 27.5}, "V": {"Vzz_1e21_V_per_m2": -4.51, "asymmetry": 0.0, "Vzz_axis": "along c", "isotope": "51V", "quadrupole_coupling_size_MHz": 5.67, "highest_NQR_line_MHz": 1.21}, "Se": {"Vzz_1e21_V_per_m2": -6.78, "asymmetry": 0.82}}}, "structure": {"cell": {"a": 6.012, "c": 5.58}, "sites": [["Ag", "2e", 0.5, 0, 0], ["Ni", "1b", 0.5, 0.5, 0.5], ["V", "1d", 0.5, 0.5, 0], ["Se", "4n", 0.2782, 0.2782, 0.2603]], "relaxed_in": "r²SCAN+rVV10", "starting_structure": "a calculated one from the Open Quantum Materials Database"}, "ground_state": {"method": "r²SCAN+rVV10", "program": "our DFT code", "energy_above_hull_meV_per_atom": 85, "magnetic_order": "antiferromagnetic"}, "notes_on_the_results": {"notes": ["By Löwdin's projections, V's d orbitals hold 3.92 electrons, and dxy + dx²−y² − (dxz + dyz)/2 − dz² is −0.14, with z along the axis of Vzz. These counts move charge from anions to cations, so they compare only between sites with like neighbours, and to about 0.03 electron. A positive imbalance makes Vzz more positive, but uneven p orbitals, which aren't counted, often outweigh it.", "The gradients are those of the magnetic state, whose order, uneven filling of the orbitals or slight distortion can give a site a gradient or an asymmetry that the structure's symmetry forbids. Where it makes a site's atoms differ, the largest is given. Vzz runs from −4.51 to −2.13 at V and from −6.78 to −4.47 at Se. An NQR line leaves out the hyperfine field of that order, which would split it.", "Where the asymmetry is near 1, Vzz's sign and axis say little.", "The remaining notes are on the crystal's structure and ground state.", "In its magnetic order, a distortion shifts atoms by up to 0.08 Å, which is averaged out in the structure that is given."]}, "run_times": {"this_property": ["Our DFT code, r²SCAN+rVV10 single point with electric field gradients, 2 runs (32 atoms, spin-polarised): 2.7 min (64 k-points) and 5.0 min (150 k-points) on 16 vCPUs (AMD EPYC).", "Our DFT code, r²SCAN+rVV10 single point (32 atoms, 108 k-points, spin-polarised): 3.9 min on 16 vCPUs (AMD EPYC).", "Together these used 3.1 vCPU-hours."]}}